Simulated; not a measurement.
{"formula": "La8MgAl2", "space_group": "Immm", "property": "electric field gradients and quadrupole couplings", "method": {"name": "r²SCAN", "program": "dft", "known_error": "In our tests on 74 crystals, 83 quadrupole couplings of various elements lay typically 10% from the measured ones, and within 25% four times in five, though small ones can be far off."}, "notes": ["The gradients are for atoms at rest. Vzz is the tensor's principal value of largest size. A coupling is the size of eQVzz/h, for the isotope's tabulated quadrupole moment Q (Stone, IAEA, INDC(NDS)-0833, 2021). A site's number counts its element's sites in the structure's order.", "At La1, La2, La3 and Mg, a coarser mesh of k-points may change the gradient by up to a quarter, or by 0.04 × 10²¹ V/m² where it is small."], "structure": {"cell": {"a": 5.164, "b": 8.971, "c": 15.316}, "sites": [["La", "4g", 0, 0.3358, 0], ["La", "4i", 0, 0, 0.155], ["La", "8l", 0, 0.2176, 0.3449], ["Mg", "2b", 0, 0.5, 0.5], ["Al", "4j", 0.5, 0, 0.3018]], "relaxed_in": "r²SCAN", "starting_structure": "a calculated one from the Alexandria database"}, "values": {"sites": {"La1": {"Vzz_1e21_V_per_m2": -6.85, "asymmetry": 0.25, "isotope": "139La", "quadrupole_coupling_size_MHz": 34.1, "highest_NQR_line_MHz": 7.26}, "La2": {"Vzz_1e21_V_per_m2": 15.2, "asymmetry": 0.1, "isotope": "139La", "quadrupole_coupling_size_MHz": 75.9, "highest_NQR_line_MHz": 16.3}, "La3": {"Vzz_1e21_V_per_m2": -6.6, "asymmetry": 0.37, "isotope": "139La", "quadrupole_coupling_size_MHz": 32.9, "highest_NQR_line_MHz": 6.95}, "Mg": {"Vzz_1e21_V_per_m2": 0.48, "asymmetry": 0.25, "isotope": "25Mg", "quadrupole_coupling_size_MHz": 2.33, "highest_NQR_line_MHz": 0.689}, "Al": {"Vzz_1e21_V_per_m2": 1.09, "asymmetry": 0.5, "Vzz_axis": "along b", "isotope": "27Al", "quadrupole_coupling_size_MHz": 3.88, "highest_NQR_line_MHz": 1.11}}}, "ground_state": {"method": "r²SCAN", "program": "dft", "energy_above_hull_meV_per_atom": 66, "magnetic_order": "none"}, "notes_on_the_results": {"notes": ["By Löwdin's projections, Al's p orbital along the axis of Vzz holds 0.73 electrons, and the two across it 0.77 each on average. These counts move charge from anions to cations, so they compare only between sites with like neighbours, and to about 0.03 electron. In our tests an imbalance of under 0.2 electron followed the gradient poorly."]}, "run_times": {"this_property": ["r²SCAN single point with electric field gradients (11 atoms, 540 k-points): 15 s on 16 vCPUs (AMD EPYC).", "r²SCAN single point with electric field gradients (11 atoms, 240 k-points): 30 s on 4 vCPUs (AMD EPYC).", "r²SCAN single point (11 atoms, 240 k-points): 43 s on 4 vCPUs (Intel Xeon).", "Together these used 8.9 vCPU-minutes."]}}